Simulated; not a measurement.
{"material": "amorphous Nb₀.₉Hf₀.₁O₂.₄₅ on GaN", "family": "amorphous insulators on GaN and silicon carbide", "design": {"channel": "GaN", "host": "Nb", "guest": "Hf", "share": 0.1, "nitrogen": 0}, "what": "one cell of amorphous Nb₀.₉Hf₀.₁O₂.₄₅", "formula": "Hf3Nb26O71", "method": "Quenched from the melt with the learned potential PET-MAD, which also gave the vibrations, and relaxed with its cell in r²SCAN (our DFT code). The gap with vibrations is from one snapshot, so its difference from the gap at rest is noisy. A gap is at Γ. It passes over one filled level for every 20 anions, and up to as many empty ones that are spread over fewer than ten atoms. Our DFT code is version 0.2.0, and VASP is version 6.6.1, in our patched build r10. PET-MAD gives forces in two ways, as the gradient of its energy and by a quicker direct prediction, which needn't agree with it. This cell was quenched with the gradient, and the glasses in the method's own check against measurements with the direct forces. The optical permittivity is from r²SCAN in VASP.", "check_against_measurements": {"summary": "Barriers for holes were compared with 18 photoemission values from three groups, mostly of simple oxides on GaN. A change of insulator within one group's values was 0.63 eV off, against 1.03 eV for predicting no change, but among the metal oxides alone it was hardly better than predicting no change. Barriers for electrons failed the same check (1.6 eV off, no better than no change), and oxynitrides, the interface's own dipole and the other properties are unchecked.", "properties": {"barrier for holes": {"bar": "missed, with an error in a change of 0.63 eV, where 0.5 was allowed and predicting no change gives 1.03", "least_change_taken_as_resolved": "0.65 eV"}}, "failed": {"barrier for electrons": "an error in a change of 1.63 eV, against a bar of 0.50 and 1.60 for predicting no change"}}, "known_limit": "Against 12 measured cases on GaN and SiC, ten of this method's conduction edges were within about 0.8 eV, as often high as low. MgO's was about 3 eV too low, and that of an oxide of Al and Ti 1.5 eV too high. So a change in the barrier for electrons between insulators was no better than predicting none.", "caveats": ["By our own rule, a cell is partly crystallised if its cations' strongest Bragg peak is over half a perfect crystal's. Glassy ones have 0.15 to 0.4 of it, and some lie between.", "The hybrid's gaps of these glasses can miss those of real films by about 2 eV either way. Silica's is 9.9 eV against a measured 8.9 (Afanas'ev and Stesmans, 2000), and MgO's barriers on GaN are 2.3 eV for holes and 0.1 for electrons, against a measured 1.2 and 2.8 (Supardan and colleagues, 2019)."], "quench_ps": 13.8, "partly_crystallised": false, "density_g_cm3": 3.993, "optical_permittivity_zz": 4.032, "gap_ev": {"r2scan": 3.348, "hse06": 4.349, "dielectric_dependent_pbe0": 5.093, "dielectric_dependent_pbe0_with_vibrations": 4.867}, "cations": {"Hf": {"anions_around": 5.333, "median_bond_angstrom": 2.036}, "Nb": {"anions_around": 5.269, "median_bond_angstrom": 1.941}}, "largest_force_left_ev_angstrom": 0.031, "structure_from_learned_potential": {"lattice_angstrom": [[11.943, 0.0, 0.0], [0.0, 11.943, 0.0], [0.0, 0.0, 11.943]], "sites_fractional": [["O", 0.338, 0.0804, 0.9556], ["Nb", 0.4337, 0.5687, 0.637], ["Nb", 0.2034, 0.1104, 0.022], ["Nb", 0.1759, 0.4205, 0.1078], ["O", 0.8948, 0.1038, 0.8335], ["O", 0.8247, 0.2065, 0.6136], ["O", 0.7122, 0.0104, 0.7071], ["Nb", 0.0571, 0.8754, 0.503], ["Nb", 0.9953, 0.7267, 0.7775], ["O", 0.0109, 0.0227, 0.4229], ["O", 0.7699, 0.043, 0.468], ["O", 0.0827, 0.3988, 0.2355], ["Nb", 0.0215, 0.2027, 0.7822], ["Nb", 0.3895, 0.1621, 0.4052], ["O", 0.2328, 0.4939, 0.4559], ["O", 0.1918, 0.9302, 0.9823], ["O", 0.8941, 0.8423, 0.8142], ["O", 0.8805, 0.4299, 0.3914], ["Nb", 0.2829, 0.7855, 0.3386], ["O", 0.5885, 0.8719, 0.4084], ["Nb", 0.8661, 0.444, 0.0536], ["Hf", 0.6473, 0.7202, 0.4776], ["O", 0.3532, 0.8675, 0.4697], ["O", 0.0604, 0.7459, 0.6412], ["O", 0.7204, 0.8308, 0.569], ["O", 0.0179, 0.1592, 0.2436], ["O", 0.313, 0.6551, 0.6126], ["O", 0.6737, 0.3029, 0.4479], ["O", 0.4504, 0.495, 0.4953], ["Nb", 0.3344, 0.9113, 0.9177], ["O", 0.7226, 0.965, 0.9512], ["O", 0.3521, 0.6445, 0.342], ["Nb", 0.6059, 0.5972, 0.1822], ["O", 0.5562, 0.6581, 0.598], ["O", 0.1557, 0.9059, 0.3577], ["O", 0.2206, 0.7737, 0.1922], ["O", 0.645, 0.7527, 0.9138], ["Nb", 0.3801, 0.4788, 0.3495], ["O", 0.4062, 0.8637, 0.2612], ["O", 0.2253, 0.1549, 0.3768], ["O", 0.399, 0.3133, 0.3827], ["O", 0.488, 0.9117, 0.9747], ["Nb", 0.3421, 0.9525, 0.6009], ["O", 0.4603, 0.6156, 0.7973], ["O", 0.6442, 0.6674, 0.3134], ["O", 0.7998, 0.3917, 0.9264], ["Nb", 0.8023, 0.3287, 0.5053], ["O", 0.5075, 0.4943, 0.2571], ["O", 0.5311, 0.0744, 0.4326], ["Hf", 0.6397, 0.9715, 0.5514], ["O", 0.168, 0.2848, 0.768], ["O", 0.5513, 0.5436, 0.0212], ["O", 0.5583, 0.7392, 0.1196], ["O", 0.2907, 0.4491, 0.2116], ["O", 0.4109, 0.09, 0.2674], ["O", 0.1702, 0.7251, 0.4548], ["O", 0.3141, 0.7591, 0.9683], ["O", 0.0185, 0.7916, 0.0871], ["O", 0.7455, 0.5435, 0.1402], ["Nb", 0.5165, 0.9649, 0.2972], ["O", 0.9463, 0.3428, 0.7745], ["O", 0.9178, 0.2248, 0.43], ["O", 0.4949, 0.9406, 0.6315], ["O", 0.9234, 0.6271, 0.2524], ["O", 0.9177, 0.5877, 0.7646], ["Nb", 0.8927, 0.7075, 0.1179], ["Nb", 0.8998, 0.089, 0.533], ["Nb", 0.5839, 0.6121, 0.8892], ["O", 0.0154, 0.4153, 0.031], ["O", 0.239, 0.4408, 0.941], ["Nb", 0.9112, 0.6094, 0.4133], ["O", 0.1526, 0.5276, 0.7049], ["O", 0.1904, 0.038, 0.1648], ["Nb", 0.6214, 0.8624, 0.0411], ["O", 0.1012, 0.7223, 0.8846], ["Nb", 0.2336, 0.4225, 0.7892], ["O", 0.6902, 0.5315, 0.8084], ["O", 0.943, 0.9436, 0.5962], ["Nb", 0.1733, 0.7388, 0.0452], ["O", 0.3716, 0.4312, 0.7145], ["O", 0.2076, 0.262, 0.0767], ["Nb", 0.1247, 0.0643, 0.3048], ["O", 0.8946, 0.6053, 0.0014], ["O", 0.1595, 0.59, 0.0774], ["O", 0.7778, 0.6147, 0.4845], ["O", 0.1766, 0.9261, 0.5879], ["O", 0.6105, 0.9648, 0.1738], ["O", 0.8442, 0.3365, 0.1666], ["Nb", 0.8056, 0.9782, 0.8221], ["O", 0.035, 0.1401, 0.6484], ["O", 0.0942, 0.1339, 0.9134], ["O", 0.782, 0.4304, 0.6327], ["Nb", 0.8323, 0.4586, 0.7744], ["Nb", 0.1659, 0.5931, 0.5477], ["Hf", 0.9542, 0.3107, 0.2854], ["O", 0.0157, 0.5522, 0.5169], ["O", 0.3443, 0.102, 0.5533], ["O", 0.9535, 0.7598, 0.4356], ["O", 0.3194, 0.9163, 0.7649], ["O", 0.7733, 0.8014, 0.1105]]}, "structure_after_r2scan": {"lattice_angstrom": [[12.316, 0.197, 0.112], [0.197, 11.765, 0.321], [0.112, 0.321, 11.744]], "sites_fractional": [["O", 0.3166, 0.0841, 0.9512], ["Nb", 0.4382, 0.5477, 0.6397], ["Nb", 0.1873, 0.1155, 0.0276], ["Nb", 0.1823, 0.429, 0.1135], ["O", 0.8913, 0.0937, 0.8222], ["O", 0.8101, 0.2041, 0.6076], ["O", 0.712, 0.011, 0.6945], ["Nb", 0.0601, 0.8768, 0.5181], ["Nb", 0.9908, 0.715, 0.795], ["O", 0.0102, 0.0264, 0.4306], ["O", 0.7666, 0.0346, 0.4614], ["O", 0.0861, 0.4109, 0.2395], ["Nb", 0.0184, 0.1978, 0.7789], ["Nb", 0.3846, 0.1569, 0.4022], ["O", 0.2436, 0.4799, 0.464], ["O", 0.1857, 0.9236, 0.9854], ["O", 0.8856, 0.8309, 0.8245], ["O", 0.8879, 0.4417, 0.3955], ["Nb", 0.2781, 0.7896, 0.3385], ["O", 0.587, 0.8591, 0.4081], ["Nb", 0.8777, 0.4575, 0.0417], ["Hf", 0.6536, 0.7075, 0.4853], ["O", 0.3528, 0.8799, 0.4604], ["O", 0.0491, 0.7521, 0.6557], ["O", 0.7098, 0.8202, 0.5803], ["O", 0.0242, 0.1732, 0.2438], ["O", 0.3228, 0.641, 0.6139], ["O", 0.6761, 0.3264, 0.4311], ["O", 0.4551, 0.484, 0.4905], ["Nb", 0.3305, 0.9153, 0.9243], ["O", 0.7093, 0.9736, 0.9378], ["O", 0.3434, 0.6411, 0.3417], ["Nb", 0.6232, 0.5989, 0.1839], ["O", 0.5626, 0.6313, 0.5998], ["O", 0.1543, 0.9073, 0.3658], ["O", 0.2085, 0.7774, 0.1986], ["O", 0.6202, 0.7651, 0.9084], ["Nb", 0.3889, 0.4797, 0.346], ["O", 0.4034, 0.8534, 0.2541], ["O", 0.2247, 0.1552, 0.379], ["O", 0.4033, 0.3078, 0.3756], ["O", 0.4781, 0.9226, 0.9831], ["Nb", 0.3437, 0.9481, 0.602], ["O", 0.4655, 0.587, 0.8004], ["O", 0.6607, 0.6478, 0.3229], ["O", 0.8082, 0.3968, 0.9224], ["Nb", 0.7963, 0.3373, 0.4994], ["O", 0.5117, 0.5015, 0.2529], ["O", 0.5245, 0.0662, 0.4272], ["Hf", 0.6346, 0.964, 0.5479], ["O", 0.1623, 0.2744, 0.7798], ["O", 0.5751, 0.5421, 0.023], ["O", 0.5705, 0.7401, 0.1285], ["O", 0.2978, 0.4435, 0.2097], ["O", 0.4011, 0.0819, 0.2652], ["O", 0.1788, 0.7257, 0.4691], ["O", 0.3158, 0.7593, 0.98], ["O", 0.0135, 0.7988, 0.082], ["O", 0.7669, 0.5685, 0.1274], ["Nb", 0.5059, 0.9542, 0.2965], ["O", 0.9385, 0.3347, 0.7595], ["O", 0.904, 0.2264, 0.4225], ["O", 0.4916, 0.9278, 0.6295], ["O", 0.9231, 0.6452, 0.2522], ["O", 0.9294, 0.5739, 0.7526], ["Nb", 0.8886, 0.7177, 0.107], ["Nb", 0.8849, 0.0866, 0.5302], ["Nb", 0.5866, 0.6151, 0.8845], ["O", 0.0206, 0.4237, 0.0249], ["O", 0.2443, 0.4382, 0.9428], ["Nb", 0.9237, 0.6207, 0.4153], ["O", 0.1569, 0.5209, 0.7109], ["O", 0.1832, 0.0315, 0.1711], ["Nb", 0.6166, 0.8742, 0.0333], ["O", 0.1053, 0.7217, 0.8879], ["Nb", 0.2364, 0.4072, 0.7939], ["O", 0.7055, 0.5557, 0.8061], ["O", 0.9375, 0.9464, 0.6087], ["Nb", 0.1697, 0.7505, 0.0455], ["O", 0.3703, 0.4094, 0.7151], ["O", 0.1973, 0.2624, 0.0793], ["Nb", 0.1225, 0.0707, 0.3126], ["O", 0.9081, 0.624, 0.9812], ["O", 0.1602, 0.5934, 0.08], ["O", 0.799, 0.6274, 0.4985], ["O", 0.18, 0.9238, 0.5933], ["O", 0.5993, 0.9651, 0.172], ["O", 0.8502, 0.3552, 0.1669], ["Nb", 0.8034, 0.9741, 0.8114], ["O", 0.0299, 0.1438, 0.6423], ["O", 0.0717, 0.1289, 0.9289], ["O", 0.7664, 0.4304, 0.6305], ["Nb", 0.8308, 0.4601, 0.7652], ["Nb", 0.1765, 0.581, 0.5504], ["Hf", 0.9565, 0.3246, 0.2855], ["O", 0.0324, 0.5517, 0.5096], ["O", 0.3458, 0.1028, 0.5595], ["O", 0.9697, 0.7683, 0.4377], ["O", 0.3201, 0.9134, 0.7696], ["O", 0.7711, 0.8147, 0.0944]]}, "run_times": ["r²SCAN and HSE06 on the channel's crystal in our DFT code (4 atoms): 11 s on 16 vCPUs (Intel Xeon).", "melt and quench of the insulator on the channel with PET-MAD, 10 runs (284 atoms): 696 to 1,613 s each on 16 vCPUs (AMD EPYC, Intel Xeon).", "r²SCAN relaxation of the stack in our DFT code, 10 runs (374 atoms): 501 to 813 s each on 16 vCPUs (AMD EPYC, Intel Xeon).", "melt, quench and vibrations of the glass with PET-MAD, on its energy's gradient, 6 runs (100 atoms): 2,597 to 3,628 s each on 4 vCPUs (AMD EPYC, Intel Xeon).", "r²SCAN relaxation of the glass in our DFT code, 6 runs (100 atoms): 145 to 1,783 s each on 16 vCPUs (AMD EPYC, Intel Xeon).", "levels of the glass in our DFT code, once with HSE06 and twice with dielectric-dependent PBE0, 6 runs (100 atoms): 257 to 800 s each on 16 vCPUs (AMD EPYC, Intel Xeon)."]}